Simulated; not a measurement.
{"formula": "Cs3Bi2Br9", "space_group": "P-3m1", "property": "orbital make-up of the electronic states", "method": {"name": "r²SCAN+rVV10, with Löwdin's projections of the states", "program": "our DFT code", "known_error": "In our tests on 61 crystals, our DFT code and VASP agreed within 0.05 eV on a centre and 1 point on a share nine times in ten, but another choice of orbitals often changes a share by 10 to 60% of itself, and typically moves a centre by 0.1 eV, or by 0.3 for an early metal's d and 0.7 for a metal's p."}, "notes": ["Our DFT code projects the states on free atoms' orbitals, made orthogonal by Löwdin's method, and our own script averages over energy, so counts and shares are approximate.", "A shell's centre is the mean energy of the middle 80% of its filled states, over all its element's atoms, and its marks are the means around their 10% and 90% points. Its count includes its share of the bonds, so a formally empty shell has one too.", "Energies are from the valence-band top, and states are counted down to −17 eV. A shell may have gaps between its marks, so its centre is a mean and needn't be a level. Weight in a distant band can pull a mark far out, and the centre too.", "The shares of the highest filled and the lowest empty state are means over any states that are degenerate with them. Those within 0.3 eV can differ, since a flatter band nearby can outweigh that state.", "The rest of the states lies in shells that aren't named, such as most elements' outer s, or in no orbital, as between the atoms. Most metals' empty p shells aren't projected on, so their neighbours' counts and shares take in part of that weight.", "The empty d shell of Cs isn't projected on, so the other atoms' shares take in part of that weight.", "These states are calculated without spin–orbit coupling, which would split Bi 6p, Br 4p and Cs 5p.", "The remaining notes are on the crystal's structure and ground state.", "Without spin–orbit coupling, the gap in r²SCAN+rVV10 of a compound of Pb, Bi or Po can be far wider than the real one, as it is in PbTe and Bi₂Te₃.", "With spin–orbit coupling a gap in r²SCAN+rVV10 is usually too narrow, so it needn't be nearer the real one than the gap without."], "structure": {"cell": {"a": 7.896, "c": 9.795}, "sites": [["Cs", "1a", 0, 0, 0], ["Cs", "2d", "1/3", "2/3", 0.3359], ["Bi", "2d", "1/3", "2/3", 0.8067], ["Br", "3e", 0.5, 0, 0], ["Br", "6i", 0.1638, 0.8362, 0.6591]], "relaxed_in": "r²SCAN+rVV10", "starting_structure": "a calculated one from the Materials Project"}, "values": {"filled_shells": {"Cs 5p": {"electrons_per_atom": 6.0, "centre_eV": -7.13, "lower_mark_eV": -7.2, "upper_mark_eV": -7.1}, "Bi 6s": {"electrons_per_atom": 2.0, "centre_eV": -9.5, "lower_mark_eV": -13.4, "upper_mark_eV": -2.5}, "Bi 6p": {"electrons_per_atom": 2.1, "centre_eV": null, "lower_mark_eV": null, "upper_mark_eV": -2.2}, "Br 4p": {"electrons_per_atom": 5.5, "centre_eV": -1.59, "lower_mark_eV": -3.3, "upper_mark_eV": -0.7}}, "shares_within_0.3_eV_of_the_valence_band_top_percent": {"Br 4p": 82, "Bi 6s": 15, "Bi 6p": 2, "the rest": 1}, "shares_within_0.3_eV_of_the_conduction_band_bottom_percent": {"Bi 6p": 66, "Br 4p": 23, "Bi 6s": 1, "the rest": 10}, "shares_of_the_highest_filled_state_percent": {"Br 4p": 83, "Bi 6s": 17, "the rest": 1}, "shares_of_the_lowest_empty_state_percent": {"Bi 6p": 67, "Br 4p": 21, "Bi 6s": 1, "the rest": 11}}, "ground_state": {"method": "r²SCAN+rVV10", "program": "our DFT code", "energy_above_hull_meV_per_atom": 0, "magnetic_order": "none"}, "notes_on_the_results": {"notes": ["Part of Bi 6p lies far down, among the s bands, which pull its lower mark down to −13.4 eV, and can pull its centre too, which comes out at −4.26 eV, so neither is given as a value.", "The highest energy at which Cs 5p holds most of the states is −7.05 eV, and the next band begins 2.95 eV above that.", "The remaining notes are on the crystal's structure and ground state.", "The crystal's relaxation began in space group C2/c with 28 atoms in the primitive cell, and ended within 0.03 Å of the higher symmetry of space group P-3m1."]}, "run_times": {"this_property": ["Our DFT code, r²SCAN+rVV10 single point with density of states (14 atoms, 48 k-points, 384-point k-mesh for the density of states): 20 s on 16 vCPUs (AMD EPYC)."]}}